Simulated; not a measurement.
{"formula": "Co10B3Sb", "space_group": "Fm-3m", "property": "relaxed structure and formation energy", "method": {"name": "r²SCAN", "program": "dft", "known_error": "On magnetic metals in our tests, it missed measured formation enthalpies by 0.08 eV per atom and volumes by 2% on average. Its competing phases and elements may have used any of our builds. Put on one zero, their energies agreed within 0.13 meV per atom in nine of ten, but about one magnetic run in fifty ended in another state."}, "notes": ["A learned potential took the relaxation's first steps, and DFT finished it. No distortion of lower symmetry was looked for, except any that an order of spins or orbitals brings, so the crystal may be unstable against one.", "The values with spin–orbit coupling rest on a further run, with no atom moved and the spins started along c. All the others leave it out.", "The hull is built from a list of measured and predicted phases of these elements, in the same method. Most of those were relaxed by a learned potential and then loosely by DFT, which in a few left the potential's cell as it was.", "In our tests the cohesive energies of 22 transition metals missed by 0.4 eV per atom on average, and a compound carries its elements' errors in proportion.", "The states at the Fermi level are averaged over about 0.1 eV.", "A label such as Co1 counts that element's sites, in the structure's order.", "Our list of phases has no other structure of this formula, so none was compared.", "r²SCAN puts the magnetic metals Cr, Fe and Co too low in energy beside many of their compounds, so one that has been made can seem unstable, most of all where that element is among its competing phases. In our tests, the formation energies of CoSb, Co₂P, Zr₂Co, HfCo₂, FeGe, FeSi and Cr₃Si lay about 0.1 to 0.2 eV per atom above measured ones, but those of Pt's alloys with Cr or Fe (CrPt₃, FePt, FePt₃ and Fe₃Pt) lay about as far below.", "r²SCAN can give a metal moments that are too large, or that the real one lacks, and can choose the wrong order."], "structure": {"cell": {"a": 10.446}, "sites": [["Co", "32f", 0.3838, 0.3838, 0.3838], ["Co", "48h", 0, 0.1681, 0.1681], ["B", "24e", 0.2767, 0, 0], ["Sb", "8c", 0.25, 0.25, 0.25]], "relaxed_in": "r²SCAN", "before_relaxation": {"source": "a calculated one from the Alexandria database", "space_group": "Fm-3m", "cell": {"a": 10.513}, "sites": [["Co", "32f", 0.3838, 0.3838, 0.3838], ["Co", "48h", 0, 0.166, 0.166], ["B", "24e", 0.2763, 0, 0], ["Sb", "8c", 0.25, 0.25, 0.25]]}}, "values": {"formation_energy_eV_per_atom": -0.048, "energy_above_hull_meV_per_atom": 88, "cohesive_energy_eV_per_atom": 4.93, "band_gap_eV": 0.0, "states_at_fermi_level_per_eV_per_atom": 0.58, "unenhanced_sommerfeld_coefficient_mJ_per_K2_per_mol_of_atoms": 1.37, "density_g_per_cm3": 8.67, "volume_Å3_per_atom": 10.18, "magnetic_order": "ferromagnetic", "kind_of_order_is_decided_in_this_method": true, "net_moment_μB_per_formula_unit": 10.62, "formation_energy_with_spin_orbit_eV_per_atom": -0.047, "band_gap_with_spin_orbit_eV": 0.0, "states_at_fermi_level_with_spin_orbit_per_eV_per_atom": 0.59, "dimensions_of_bonding": 3, "is_polar": false, "nearest_neighbours_Å": {"Co–B": 2.05, "Co–Sb": 2.42}, "neighbours": {"Co1": "3 B at 2.05 Å, 1 Sb at 2.42 Å and 9 Co (3 at 2.43 and 6 at 2.62 Å)", "Co2": "2 B at 2.09 Å (156° apart), 9 Co (1 at 2.42, 4 at 2.48 and 4 at 2.62 Å) and 2 Sb at 2.88 Å", "B": "8 Co (4 at 2.05 and 4 at 2.09 Å) [BCo₈ square antiprism]", "Sb": "16 Co (4 at 2.42 and 12 at 2.88 Å)"}, "lowest_mixture_of_other_formulas": [{"formula": "Co", "share_of_atoms": 0.476}, {"formula": "CoB", "space_group": "Pnma", "share_of_atoms": 0.429, "formation_energy_eV_per_atom": -0.287, "structure_is_from": "the Materials Project"}, {"formula": "CoSb3", "space_group": "Im-3", "share_of_atoms": 0.095, "formation_energy_eV_per_atom": -0.142, "structure_is_from": "the Materials Project"}], "energy_above_that_mixture_meV_per_atom": 88}, "notes_on_the_results": {"notes": ["The formation energy is relative to ferromagnetic fcc Co (lower in r²SCAN than its usual form), α-rhombohedral B and rhombohedral Sb."]}, "run_times": {"relaxation_and_ground_state": ["The learned potential PET-OMat, first guess at the structure, which DFT may not use (28 atoms): 15 s on 4 vCPUs (AMD EPYC).", "r²SCAN single point, 2 runs (28 atoms): 8 s (6×6×6 k-mesh, light settings) and 9 s (3×3×3 k-mesh, spin-polarised) on 4 vCPUs (AMD EPYC).", "r²SCAN single point, 10 runs (spin-polarised): from 11 s to 3.1 min (both of those: 28 atoms, 6×6×6 k-mesh, light settings) on 16 vCPUs, summing to 7.2 min.", "r²SCAN relaxation, 3 runs (spin-polarised): from 26 s (28 atoms, 5×5×5 k-mesh, 5 steps) to 1.9 min (28 atoms, 5×5×5 k-mesh, 7 steps) on 16 vCPUs, summing to 3.2 min.", "r²SCAN single point, with its SCF unconverged (28 atoms, 6×6×6 k-mesh, spin-polarised, light settings): 19 min on 16 vCPUs (Intel Xeon).", "r²SCAN single point (28 atoms, 6×6×6 k-mesh, spin-polarised, light settings): 15 min on 32 vCPUs (Intel Xeon).", "r²SCAN single point with band energies (28 atoms, 7×7×7 k-mesh, bands at 47 k-points, spin-polarised): 23 s on 16 vCPUs (AMD EPYC).", "r²SCAN single point with density of states (28 atoms, 4×4×4 k-mesh, 8×8×8 k-mesh for the density of states, spin-polarised): 22 s on 16 vCPUs (Intel Xeon).", "r²SCAN+SOC single point with density of states (28 atoms, 4×4×4 k-mesh, 8×8×8 k-mesh for the density of states): 57 s on 16 vCPUs (AMD EPYC).", "Together these used 16 vCPU-hours."]}}